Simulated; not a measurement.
{"formula": "BaS4O13", "space_group": "C2/c", "property": "phonon spectrum", "method": {"name": "harmonic phonons by finite displacements in r²SCAN", "program": "The DFT code for the forces and phonopy 4.13 for the interpolation, with our own scripts for the force constants and sums", "known_error": "In our tests of r²SCAN on insulators without moments, the highest optical frequency at Γ, without any longitudinal shift, was typically 1.3% from the measured one (91 crystals) and the entropy at 298 K 1.2% (62), with nine in ten within about 6 and 4%, but one soft polar mode was 30% too low."}, "notes": ["The force constants are from frozen waves at 6 distinct wavevectors, on a superlattice that is at least 15 Å across.", "The LO–TO splitting is from Born charges and ε∞ found by perturbation theory with r²SCAN.", "The optical frequencies at Γ are without the shift of the longitudinal modes.", "The sums over the modes are given whether or not the crystal survives to each temperature, and leave out anharmonicity and thermal expansion.", "An instability between the calculated wavevectors could be missed, as could a weak one to a uniform strain.", "The Debye temperature is that of a Debye spectrum with the same mean frequency, and can lie far from the usual one, which rests on the sound waves.", "The dispersion's lines are in the reciprocal axes of the conventional cell, and run from Γ up to the wave that doubles the primitive cell. A point with * is interpolated, which is least sure for the lowest branches, and can make a real mode imaginary. At ζ = 0 the longitudinal modes have their shift for that direction. Only the lowest and the highest modes are listed, and … stands for the rest.", "Wavevectors q are in the reciprocal axes of the conventional cell. After ≡ comes the shortest equivalent one.", "The remaining notes are on the crystal's structure and ground state.", "The gap in r²SCAN is typically 20 to 30% too narrow, by our tests."], "structure": {"cell": {"a": 9.312, "b": 11.847, "c": 9.63, "beta": 98.3}, "sites": [["Ba", "4e", 0, 0.1968, 0.25], ["S", "8f", 0.0964, 0.3274, 0.8821], ["S", "8f", 0.243, 0.0446, 0.5755], ["O", "4e", 0, 0.6092, 0.25], ["O", "8f", 0.0024, 0.2603, 0.9527], ["O", "8f", 0.1292, 0.0152, 0.1293], ["O", "8f", 0.1399, 0.4313, 0.9713], ["O", "8f", 0.157, 0.3938, 0.3257], ["O", "8f", 0.2097, 0.0919, 0.4377], ["O", "8f", 0.2152, 0.2743, 0.8302]], "relaxed_in": "r²SCAN", "starting_structure": "a calculated one from the Materials Project"}, "values": {"has_imaginary_modes": false, "highest_frequency_cm-1": 1440, "optical_frequencies_at_gamma_cm-1": [46, 49, 54, 57, 62, 68, 71, 74, 81, 88, 92, 93, 95, 98, 99, 101, 103, 107, 107, 109, 110, 114, 116, 121, 124, 125, 127, 156, 168, 172, 175, 179, 184, 235, 245, 245, 249, 252, 253, 259, 259, 296, 297, 297, 298, 340, 343, 393, 394, 399, 403, 443, 461, 485, 488, 493, 494, 521, 522, 525, 525, 531, 535, 537, 543, 545, 546, 550, 564, 576, 584, 605, 609, 625, 632, 647, 647, 718, 726, 752, 787, 916, 917, 937, 942, 1092, 1094, 1096, 1097, 1196, 1200, 1228, 1236, 1329, 1332, 1336, 1341, 1344, 1345, 1357, 1358, 1376, 1396, 1397, 1408], "highest_longitudinal_frequency_at_gamma_cm-1": 1440, "frequencies_at_zone_boundary_cm-1": {"q = (0, 0, 1/2)": [34, 34, 39, 39, 54, 54, 56, 56, 67, 67, 78, 78, 89, 89, 97, 97, 100, 100, 102, 102, 108, 108, 113, 113, 116, 116, 123, 123, 126, 126, 163, 163, 175, 175, 182, 182, 244, 244, 246, 246, 252, 252, 260, 260, 297, 297, 297, 297, 342, 342, 394, 394, 401, 401, 461, 461, 486, 486, 495, 495, 522, 522, 525, 525, 534, 534, 540, 540, 547, 547, 561, 561, 578, 578, 607, 607, 633, 633, 647, 647, 722, 722, 787, 787, 917, 917, 940, 940, 1093, 1093, 1096, 1096, 1198, 1198, 1232, 1232, 1334, 1334, 1339, 1339, 1351, 1351, 1361, 1361, 1386, 1386, 1412, 1412], "q = (1/2, 1/2, 0)": [36, 41, 48, 52, 53, 57, 62, 67, 75, 77, 78, 81, 85, 90, 90, 93, 94, 99, 101, 102, 103, 106, 108, 110, 116, 117, 118, 121, 123, 126, 163, 171, 175, 177, 179, 184, 240, 244, 245, 246, 255, 260, 262, 264, 296, 297, 298, 301, 343, 344, 393, 393, 402, 402, 448, 457, 487, 488, 494, 503, 524, 526, 530, 531, 533, 539, 544, 544, 547, 553, 561, 567, 577, 584, 605, 609, 631, 633, 646, 647, 723, 723, 772, 777, 916, 919, 941, 955, 1094, 1094, 1096, 1097, 1198, 1201, 1233, 1238, 1329, 1332, 1335, 1346, 1347, 1350, 1356, 1361, 1380, 1380, 1413, 1423], "q = (1/2, 1/2, 1/2)": [42, 43, 44, 45, 53, 55, 68, 69, 71, 76, 78, 87, 88, 89, 91, 92, 96, 96, 97, 102, 103, 105, 108, 112, 113, 115, 122, 122, 124, 126, 161, 173, 174, 176, 178, 184, 240, 244, 246, 248, 255, 259, 263, 263, 296, 297, 299, 299, 340, 345, 392, 393, 402, 402, 450, 454, 487, 488, 496, 498, 522, 526, 530, 532, 537, 539, 544, 545, 546, 548, 556, 563, 579, 584, 606, 608, 634, 634, 646, 647, 720, 728, 758, 789, 916, 918, 941, 953, 1092, 1095, 1096, 1097, 1199, 1202, 1233, 1236, 1335, 1336, 1339, 1341, 1343, 1343, 1355, 1374, 1378, 1386, 1395, 1432], "q = (1, 0, 1/2) ≡ (0, 1, 1/2)": [43, 43, 62, 62, 62, 62, 74, 74, 78, 78, 83, 83, 85, 85, 90, 90, 92, 92, 96, 96, 102, 102, 107, 107, 113, 113, 116, 116, 124, 124, 169, 169, 177, 177, 181, 181, 241, 241, 245, 245, 259, 259, 266, 266, 298, 298, 299, 299, 344, 344, 392, 392, 403, 403, 447, 447, 490, 490, 496, 496, 525, 525, 533, 533, 540, 540, 546, 546, 550, 550, 564, 564, 583, 583, 608, 608, 633, 633, 646, 646, 723, 723, 772, 772, 918, 918, 951, 951, 1094, 1094, 1097, 1097, 1200, 1200, 1238, 1238, 1332, 1332, 1341, 1341, 1346, 1346, 1363, 1363, 1385, 1385, 1410, 1410], "q = (1, 0, 0) ≡ (0, 1, 0)": [43, 47, 56, 60, 61, 65, 70, 71, 77, 77, 80, 83, 85, 87, 90, 91, 94, 95, 98, 98, 106, 106, 108, 108, 108, 110, 112, 118, 120, 128, 168, 174, 175, 178, 180, 182, 242, 242, 243, 247, 256, 260, 265, 266, 297, 298, 300, 301, 343, 346, 391, 393, 402, 404, 441, 451, 489, 490, 494, 499, 524, 528, 529, 537, 538, 538, 540, 543, 547, 559, 562, 576, 580, 583, 606, 612, 630, 633, 647, 647, 722, 732, 762, 777, 916, 917, 951, 956, 1092, 1094, 1096, 1098, 1198, 1199, 1236, 1246, 1331, 1333, 1337, 1340, 1344, 1348, 1353, 1372, 1383, 1392, 1403, 1412]}, "dispersion_cm-1": {"(ζ, 0, 0)": {"ζ = 0": [0, 0, 0, 46, 50, 54, 57, 62, 68, 71, 74, 81, 88, 93, 93, 95, 98, "…", 1358, 1376, 1396, 1408, 1428], "ζ = 1/2*": [40, 44, 49, 57, 57, 60, 62, 64, 69, 69, 73, 78, 85, 88, 93, "…", 1360, 1379, 1380, 1417, 1422], "ζ = 1": [43, 47, 56, 60, 61, 65, 70, 71, 77, 77, 80, 83, 85, 87, 90, "…", 1372, 1383, 1392, 1403, 1412]}, "(0, ζ, 0)": {"ζ = 0": [0, 0, 0, 46, 49, 54, 57, 62, 70, 71, 74, 81, 88, 92, 95, 98, 99, "…", 1375, 1376, 1396, 1397, 1409], "ζ = 1/2*": [24, 36, 41, 42, 58, 62, 65, 67, 67, 72, 81, 82, 84, 89, 93, "…", 1373, 1380, 1393, 1401, 1410], "ζ = 1": [43, 47, 56, 60, 61, 65, 70, 71, 77, 77, 80, 83, 85, 87, 90, "…", 1372, 1383, 1392, 1403, 1412]}, "(0, 0, ζ)": {"ζ = 0": [0, 0, 0, 46, 49, 54, 57, 62, 68, 71, 74, 81, 88, 93, 95, 95, 99, "…", 1367, 1376, 1396, 1408, 1413], "ζ = 1/4*": [17, 20, 33, 44, 51, 53, 57, 60, 65, 70, 77, 78, 88, 93, 96, "…", 1364, 1380, 1392, 1410, 1413], "ζ = 1/2": [34, 34, 39, 39, 54, 54, 57, 57, 67, 67, 78, 78, 89, 89, 97, 97, 100, 100, 102, 102, 108, 108, 113, 113, 116, 116, 123, 123, 126, 126, "…", 1339, 1339, 1351, 1351, 1361, 1361, 1386, 1386, 1412, 1412]}}, "density_of_states": {"bin_width_cm-1": 100, "percent_of_modes": [17, 16, 11, 4, 7, 13, 6, 4, 0, 4, 4, 1, 3, 10, 2]}, "mean_frequency_cm-1": 517, "mean_frequency_by_element_cm-1": {"Ba": 90, "S": 651, "O": 508}, "debye_temperature_of_the_mean_frequency_K": 991, "widest_gap_cm-1": 123, "branch_groups": [{"branches": 30, "range_cm-1": [0, 141], "kinetic_energy_percent": {"O": 62, "Ba": 19, "S": 19}}, {"branches": 6, "range_cm-1": [156, 185], "kinetic_energy_percent": {"O": 87, "S": 12}}, {"branches": 8, "range_cm-1": [235, 266], "kinetic_energy_percent": {"O": 81, "S": 18}}, {"branches": 4, "range_cm-1": [296, 301], "kinetic_energy_percent": {"O": 89, "S": 10}}, {"branches": 2, "range_cm-1": [340, 348], "kinetic_energy_percent": {"O": 79, "S": 21}}, {"branches": 4, "range_cm-1": [391, 404], "kinetic_energy_percent": {"O": 94}}, {"branches": 2, "range_cm-1": [441, 473], "kinetic_energy_percent": {"O": 72, "S": 28}}, {"branches": 18, "range_cm-1": [485, 586], "kinetic_energy_percent": {"O": 76, "S": 24}}, {"branches": 2, "range_cm-1": [605, 612], "kinetic_energy_percent": {"O": 81, "S": 19}}, {"branches": 2, "range_cm-1": [625, 638], "kinetic_energy_percent": {"O": 83, "S": 17}}, {"branches": 2, "range_cm-1": [646, 649], "kinetic_energy_percent": {"O": 76, "S": 24}}, {"branches": 2, "range_cm-1": [718, 732], "kinetic_energy_percent": {"O": 55, "S": 45}}, {"branches": 2, "range_cm-1": [752, 801], "kinetic_energy_percent": {"O": 79, "S": 21}}, {"branches": 2, "range_cm-1": [915, 926], "kinetic_energy_percent": {"O": 84, "S": 16}}, {"branches": 2, "range_cm-1": [937, 969], "kinetic_energy_percent": {"O": 69, "S": 31}}, {"branches": 4, "range_cm-1": [1092, 1098], "kinetic_energy_percent": {"O": 95}}, {"branches": 2, "range_cm-1": [1196, 1202], "kinetic_energy_percent": {"O": 71, "S": 29}}, {"branches": 2, "range_cm-1": [1228, 1246], "kinetic_energy_percent": {"O": 68, "S": 32}}, {"branches": 12, "range_cm-1": [1329, 1440], "kinetic_energy_percent": {"O": 55, "S": 45}}], "zero_point_energy_meV_per_atom": 96.1, "vibrational_free_energy_meV_per_atom": {"50 K": 96, "100 K": 93, "200 K": 82, "298 K": 64, "600 K": -20, "1000 K": -182}, "vibrational_entropy_J_per_K_mol_atoms": {"50 K": 2.7, "100 K": 7.0, "200 K": 14.2, "298 K": 20.0, "600 K": 33.0, "1000 K": 44.3}, "isochoric_heat_capacity_J_per_K_mol_atoms": {"50 K": 4.5, "100 K": 8.1, "200 K": 12.8, "298 K": 16.0, "600 K": 21.0, "1000 K": 23.2}, "isochoric_specific_heat_at_298_K_J_per_g_K": 0.608, "mean_on_site_force_constant_N_per_m": {"Ba": 83, "S": 1245, "O": 399}, "rms_displacement_along_one_axis_at_298_K_Å": {"Ba": 0.122, "S": 0.13, "O": 0.161}, "rms_displacement_along_one_axis_at_0_K_Å": {"Ba": 0.041, "S": 0.05, "O": 0.071}, "rms_displacement_by_axis_at_298_K_Å": {"Ba": {"a": 0.113, "b": 0.126, "c": 0.128}, "S": {"a": 0.122, "b": 0.133, "c": 0.137}, "O": {"a": 0.153, "b": 0.161, "c": 0.169}}}, "ground_state": {"method": "r²SCAN", "program": "dft", "energy_above_hull_meV_per_atom": 0, "magnetic_order": "none"}, "notes_on_the_results": {"notes": ["The zone's boundary is listed only where a wave doubles the cell. The softest mode there has 47% of its kinetic energy on O, 27% on S and 26% on Ba, and moves the atoms mostly along b."]}, "run_times": {"this_property": ["r²SCAN single point (36 atoms, 24 k-points): 33 s on 4 vCPUs (AMD EPYC).", "r²SCAN single point, 246 runs: from 12 s (36 atoms, 24 k-points) to 36 s (72 atoms, 12 k-points) on 16 vCPUs, summing to 95 min.", "r²SCAN DFPT permittivity and Born charges with their ground state (36 atoms, 18 k-points, further k-points of its own for the field's response): 21 s on 16 vCPUs (AMD EPYC).", "phonopy, phonon spectrum and thermal properties from given force constants (36 atoms): 8 s on 4 vCPUs (AMD EPYC).", "phonopy, phonon density of states from given force constants (36 atoms): 3 s on 4 vCPUs (AMD EPYC).", "phonopy, phonon dispersion from given force constants (36 atoms): 2 s on 4 vCPUs (AMD EPYC).", "Together these used 25 vCPU-hours."]}}